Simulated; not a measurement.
{"formula": "V5CoRu6", "space_group": "Cmmm", "property": "relaxed structure and formation energy", "method": {"name": "r²SCAN", "program": "dft", "known_error": "On magnetic metals in our tests, it missed measured formation enthalpies by 0.08 eV per atom and volumes by 2% on average. Its competing phases and elements may have used any of our builds. Put on one zero, their energies agreed within 0.13 meV per atom in nine of ten, but about one magnetic run in fifty ended in another state."}, "notes": ["A learned potential took the relaxation's first steps, and DFT finished it. No distortion of lower symmetry was looked for, except any that an order of spins or orbitals brings, so the crystal may be unstable against one.", "The hull is built from a list of measured and predicted phases of these elements, in the same method. Most of those were relaxed by a learned potential and then loosely by DFT, which in a few left the potential's cell as it was.", "In our tests the cohesive energies of 22 transition metals missed by 0.4 eV per atom on average, and a compound carries its elements' errors in proportion.", "The states at the Fermi level are averaged over about 0.1 eV.", "A label such as V1 counts that element's sites, in the structure's order.", "The formation energy is relative to bcc V, ferromagnetic fcc Co (lower in r²SCAN than its usual form) and hcp Ru.", "Our list of phases has no other structure of this formula, so none was compared.", "r²SCAN puts the magnetic metals Cr, Fe and Co too low in energy beside many of their compounds, so one that has been made can seem unstable, most of all where that element is among its competing phases. In our tests, the formation energies of CoSb, Co₂P, Zr₂Co, HfCo₂, FeGe, FeSi and Cr₃Si lay about 0.1 to 0.2 eV per atom above measured ones, but those of Pt's alloys with Cr or Fe (CrPt₃, FePt, FePt₃ and Fe₃Pt) lay about as far below.", "r²SCAN can give a metal moments that are too large, or that the real one lacks, and can choose the wrong order."], "values": {"formation_energy_eV_per_atom": -0.259, "energy_above_hull_meV_per_atom": 29, "cohesive_energy_eV_per_atom": 5.75, "band_gap_eV": 0.0, "states_at_fermi_level_per_eV_per_atom": 0.75, "unenhanced_sommerfeld_coefficient_mJ_per_K2_per_mol_of_atoms": 1.76, "density_g_per_cm3": 9.59, "volume_Å3_per_atom": 13.27, "magnetic_order": "ferrimagnetic", "kind_of_order_is_decided_in_this_method": true, "net_moment_μB_per_formula_unit": 0.31, "dimensions_of_bonding": 3, "is_polar": false, "nearest_neighbours_Å": {"V–Ru": 2.52, "Co–Ru": 2.6}, "neighbours": {"V1": "8 Ru (4 at 2.58 and 4 at 2.62 Å), 2 Co at 2.98 Å and 4 V at 2.99 Å", "V2": "8 Ru (2 at 2.55, 2 at 2.57 and 4 at 2.59 Å) and 6 V (4 at 2.98 and 2 at 2.99 Å)", "V3": "8 Ru (2 at 2.52, 4 at 2.58 and 2 at 2.61 Å), 2 Co at 2.92 Å and 4 V (2 at 2.98 and 2 at 3.11 Å)", "Co": "8 Ru (4 at 2.60 and 4 at 2.61 Å) and 6 V (4 at 2.92 and 2 at 2.98 Å)", "Ru1": "6 V (2 at 2.52, 2 at 2.57 and 2 at 2.58 Å), 2 Co at 2.60 Å and 6 Ru (1 at 2.94 and 5 at 3.02 Å)", "Ru2": "7 V at 2.55 to 2.62 Å, 1 Co at 2.61 Å and 6 Ru at 2.92 to 3.02 Å"}, "lowest_mixture_of_other_formulas": [{"formula": "V3Ru5", "space_group": "Pbam", "share_of_atoms": 0.625, "formation_energy_eV_per_atom": -0.29, "structure_is_by_analogy": true}, {"formula": "V5Ru3", "space_group": "Cmmm", "share_of_atoms": 0.292, "formation_energy_eV_per_atom": -0.367, "structure_is_from": "Alexandria"}, {"formula": "Co", "share_of_atoms": 0.083}], "energy_above_that_mixture_meV_per_atom": 29}, "structure": {"cell": {"a": 4.227, "b": 12.644, "c": 5.96}, "sites": [["V", "2a", 0, 0, 0], ["V", "4i", 0, 0.3332, 0], ["V", "4j", 0, 0.3402, 0.5], ["Co", "2d", 0, 0, 0.5], ["Ru", "4l", 0, 0.5, 0.2469], ["Ru", "8n", 0, 0.1702, 0.2515]], "relaxed_in": "r²SCAN", "before_relaxation": {"source": "a calculated one from the Alexandria database", "space_group": "Cmmm", "cell": {"a": 4.243, "b": 12.727, "c": 5.989}, "sites": [["V", "2a", 0, 0, 0], ["V", "4i", 0, 0.3347, 0], ["V", "4j", 0, 0.3433, 0.5], ["Co", "2d", 0, 0, 0.5], ["Ru", "4l", 0, 0.5, 0.2444], ["Ru", "8n", 0, 0.1713, 0.2512]]}}, "run_times": {"relaxation_and_ground_state": ["The learned potential PET-OMat, first guess at the structure, which DFT may not use (12 atoms): 10 s on 4 vCPUs (AMD EPYC).", "r²SCAN single point, 2 runs (12 atoms): 22 s (72 k-points, spin-polarised) and 22 s (320 k-points, light settings) on 4 vCPUs.", "r²SCAN single point, 17 runs (spin-polarised): from 11 s (12 atoms, 420 k-points, light settings) to 4.4 min (24 atoms, 192 k-points, light settings) on 16 vCPUs, summing to 18 min.", "r²SCAN relaxation, 2 runs (12 atoms, spin-polarised): 20 s (270 k-points, 6 steps) and 23 s (240 k-points, 5 steps) on 16 vCPUs (AMD EPYC).", "r²SCAN single point, 2 runs (24 atoms, spin-polarised, light settings): 83 s (160 k-points) and 2.4 min (210 k-points) on 16 vCPUs.", "r²SCAN single point with band energies (12 atoms, 540 k-points, bands at 244 k-points, spin-polarised): 34 s on 16 vCPUs (AMD EPYC).", "Together these used 6.1 vCPU-hours."]}}